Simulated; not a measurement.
{"formula": "Ac2PuTe3", "space_group": "Immm", "property": "magnetic ground state among collinear orders", "method": {"name": "r²SCAN+rVV10", "program": "dft", "known_error": "On compounds of Ce, Yb and the actinides in our tests, it told rightly whether a magnet has a net moment or is an antiferromagnet in 29 of 41, and gave moments to 30 of 43 that have no magnetic order."}, "notes": ["The moments are spins alone, and a site's is that within a sphere whose radius is about 0.4 of its atom's shortest bond.", "The values with spin–orbit coupling rest on a further run, with no atom moved and the spins started along c. All the others leave it out. A small change in an actinide's spin doesn't show that the coupling matters little.", "A partly filled 5f shell has several states in r²SCAN, and a calculation can end in one that is up to 0.1 eV per atom above the lowest, with another gap and another ranking of the magnetic orders. In our tests, r²SCAN's volumes for metals with moments on plutonium ran from 6% too small to 10% too large.", "The moments on plutonium are the spins alone, without the orbital moment, which opposes the spin and is usually as large or larger. The real moments on plutonium, and their order, may be quite different, and in many such metals they vanish. With five 5f electrons plutonium's real moment is about 1 μB at most, and with six it is zero, so a larger spin here doesn't mean a larger real moment.", "The fillings of the 5f orbitals in these states weren't compared, so some of the difference between them may not be a coupling of the spins.", "DFT can miss strong correlation in the 5f bands of plutonium, so the real states at the Fermi level may be quite different.", "r²SCAN+rVV10 can give a metal moments that are too large, or that the real one lacks, and can choose the wrong order."], "caution": "Some of these results are doubtful; see the notes after them.", "structure": {"cell": {"a": 4.628, "b": 6.58, "c": 13.952}, "sites": [["Ac", "4i", 0, 0, 0.3303], ["Pu", "2a", 0, 0, 0], ["Te", "2d", 0.5, 0, 0.5], ["Te", "4j", 0.5, 0, 0.1572]], "relaxed_in": "r²SCAN+rVV10", "starting_structure": "a calculated one from the Alexandria database"}, "values": {"magnetic_order": "antiferromagnetic", "kind_of_order_is_decided_in_this_method": true, "net_moment_μB_per_formula_unit": 0.0, "site_moments_μB": {"Pu": [5.44, -5.44]}, "with_spin_orbit": {"sizes_of_spin_moments_μB": {"Pu": 5.23}}, "without_it_on_the_same_k_points": {"sizes_of_spin_moments_μB": {"Pu": 5.44}}, "list_of_orders": [{"order": "the ground state's order (spins opposed in none of the Pu–Pu pairs at 4.63 Å, all at 6.58 Å and half at 8.05 Å)", "energy_meV_per_magnetic_atom": -24}, {"order": "spins opposed in none of the Pu–Pu pairs at 4.63 Å, none at 6.58 Å and all at 8.05 Å", "energy_meV_per_magnetic_atom": -7.1}, {"order": "parallel spins", "energy_meV_per_magnetic_atom": 0}, {"order": "spins opposed in all of the Pu–Pu pairs at 4.63 Å, none at 6.58 Å and half at 8.05 Å", "energy_meV_per_magnetic_atom": 12.0}]}, "ground_state": {"method": "r²SCAN+rVV10", "program": "dft", "energy_above_hull_meV_per_atom": 0}, "notes_on_the_results": {"notes": ["By their coarse meshes of k-points, the list's energies can be several meV off.", "Spins are parallel out to 4.63 Å, and opposed in all of the Pu–Pu pairs at 6.58 Å and in 2/3 at 8.05 Å. The spins form alternating (011) layers, 6.0 Å apart. The pairs that Te bridges at over 140° are Pu–Te–Pu at 6.58 Å (180°), all opposed.", "This is the lowest state found from five collinear starts. The list's distances and energies, per Pu, are from rougher runs with fewer k-points, on the structure relaxed from parallel spins. With the two compared states relaxed and with the full k-points, this state lies 21 meV per Pu below parallel spins. The list leaves out further states, from +54 up.", "In its magnetic order, a distortion strains the crystal by up to 0.4% and shifts atoms by up to 0.01 Å, which is averaged out in the structure that is given.", "Spin–orbit coupling takes the ground state's density of states at the Fermi level from 0.59 to 0.73 per eV per atom."]}}